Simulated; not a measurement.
{"formula": "Tl3Tb2YTe6", "space_group": "C2/m", "property": "relaxed structure and formation energy", "method": {"name": "r²SCAN+rVV10", "program": "our DFT code"}, "notes": ["A learned potential took the relaxation's first steps, and DFT finished it. No distortion of lower symmetry was looked for, except any that an order of spins or orbitals brings, so the crystal may be unstable against one.", "The values with spin–orbit coupling rest on a further run, with no atom moved. All the others leave it out. In our tests on six compounds, our DFT code and VASP differed by 0.01 eV per atom on average in the coupling's effect on the formation energy.", "The hull is built from a list of measured and predicted phases of these elements, in the same method. Most of those were relaxed by a learned potential and then loosely by DFT, which in a few left the potential's cell as it was.", "A label such as Tl1 counts that element's sites, in the structure's order.", "Our list of phases has no other structure of this formula, so none was compared.", "Tb is calculated as trivalent, with its 4f electrons held in the core, so their moment and levels are left out. Its PAW file is pslibrary's, regenerated with an added f projector that was set by agreement with VASP.", "Holding 4f in the core leaves false steps in formation energy from one lanthanide to the next. The energy above the hull mostly cancels these steps. A frozen 4f shell overstates the lanthanides' contraction. In our r²SCAN tests against measured cells, insulators' volumes were typically 2% too large with Pr or Nd and 1 to 2% too small with Dy to Tm, against 0.5% too large with Y, La or Lu.", "Without spin–orbit coupling, a narrow gap in r²SCAN+rVV10 of a compound of Sb, Te, Hg or Tl can be too wide as well as too narrow.", "With spin–orbit coupling a gap in r²SCAN+rVV10 is usually too narrow, so it needn't be nearer the real one than the gap without.", "Its values with spin–orbit coupling are our DFT code's without it, plus the changes that VASP finds in r²SCAN, since our DFT code can't add it with our PAW files that hold 4f electrons in the core."], "values": {"formation_energy_eV_per_atom": -1.244, "energy_above_hull_meV_per_atom": 0, "band_gap_eV": 0.74, "gap_is_direct": false, "least_direct_gap_eV": 1.43, "density_g_per_cm3": 7.24, "volume_Å3_per_atom": 34.14, "magnetic_order_without_4f_moments": "none", "formation_energy_with_spin_orbit_eV_per_atom": -1.206, "band_gap_with_spin_orbit_eV": 0.62, "least_direct_gap_with_spin_orbit_eV": 1.19, "dimensions_of_bonding": 3, "is_polar": false, "nearest_neighbours_Å": {"Tb–Te": 3.09, "Y–Te": 3.09, "Tl–Te": 3.43}, "neighbours": {"Tl1": "6 Te at 3.43 Å [TlTe₆ octahedron, angles 80 to 100°]", "Tl2": "6 Te at 3.43 Å [TlTe₆ octahedron, angles 80 to 100°]", "Tb": "6 Te at 3.09 Å [TbTe₆ octahedron]", "Y": "6 Te at 3.09 Å [YTe₆ octahedron]", "Te1": "1 Y at 3.09 Å, 2 Tb at 3.09 Å and 3 Tl at 3.43 Å", "Te2": "1 Y at 3.09 Å, 2 Tb at 3.09 Å and 3 Tl at 3.43 Å"}, "lowest_mixture_of_other_formulas": [{"formula": "TlTbTe2", "space_group": "R-3m", "share_of_atoms": 0.667, "formation_energy_eV_per_atom": -1.243, "structure_is_from": "the Materials Project"}, {"formula": "TlYTe2", "space_group": "R-3m", "share_of_atoms": 0.333, "formation_energy_eV_per_atom": -1.244, "structure_is_from": "the Materials Project"}], "energy_above_that_mixture_meV_per_atom": 0}, "structure": {"cell": {"a": 7.648, "b": 13.246, "c": 8.48, "beta": 107.49}, "sites": [["Tl", "2a", 0, 0, 0], ["Tl", "4g", 0, 0.3332, 0], ["Tb", "4h", 0, 0.1666, 0.5], ["Y", "2d", 0, 0.5, 0.5], ["Te", "4i", 0.2392, 0, 0.7164], ["Te", "8j", 0.2385, 0.3335, 0.7162]], "relaxed_in": "r²SCAN+rVV10", "before_relaxation": {"source": "a calculated one from the Alexandria database", "space_group": "C2/m", "cell": {"a": 7.728, "b": 13.386, "c": 8.58, "beta": 107.48}, "sites": [["Tl", "2a", 0, 0, 0], ["Tl", "4g", 0, 0.3332, 0], ["Tb", "4h", 0, 0.1666, 0.5], ["Y", "2d", 0, 0.5, 0.5], ["Te", "4i", 0.2387, 0, 0.7142], ["Te", "8j", 0.2377, 0.3336, 0.714]]}}, "notes_on_the_results": {"notes": ["Through its 6 Te, each Tl shares edges with 6 Tl, 4 Tb and 2 Y, and corners with 4 Tb and 2 Y. Through its 6 Te, Tb shares edges with 6 Tl, 3 Tb and 3 Y, and corners with 6 Tl. Through its 6 Te, Y shares edges with 6 Tl and 6 Tb, and corners with 6 Tl.", "The formation energy is relative to hcp Tl, hcp Tb (taken without spin, though weak 5d moments would lower that metal by about 20 meV per atom in r²SCAN with 4f frozen), hcp Y (ferromagnetic in r²SCAN+rVV10, unlike the real metal; the moments lower that metal by about 40 meV per Y atom) and trigonal Te.", "No moments survive from a start with parallel spins.", "The band gap is indirect, from the zone-boundary point k = (0, 0, 0.5) to the zone-boundary point k = (0, 1, 0). The least direct gap lies at a point near k = (0, 0.1, 0.5). Here k is in the reciprocal axes of the conventional cell.", "In VASP's r²SCAN, the gap with spin–orbit coupling is 0.67 eV, against 0.78 eV without it. Its band edges weren't searched for again with spin–orbit coupling, so its gap with that may be too wide."], "on_the_method": {"known_error": "On compounds with a large volume per atom in our tests, it missed measured formation enthalpies by 0.06 eV per atom and volumes by 1.7% on average. Its competing phases and elements may have used any of our builds. Put on one zero, their energies agreed within 0.13 meV per atom in nine of ten, but about one magnetic run in fifty ended in another state."}}, "run_times": {"relaxation_and_ground_state": ["The learned potential PET-OMat, first guess at the structure, which DFT may not use (12 atoms): 8 s on 4 vCPUs (Intel Xeon).", "Our DFT code, r²SCAN+rVV10 single point (12 atoms, 3×3×3 k-mesh, spin-polarised): 36 s on 4 vCPUs (Intel Xeon).", "Our DFT code, r²SCAN+rVV10 relaxation, 2 runs (12 atoms): 6 s (100 k-points, 2 steps) and 7 s (3×3×3 k-mesh, 6 steps) on 16 vCPUs (AMD EPYC).", "Our DFT code, r²SCAN+rVV10 single point with band energies, 3 runs (12 atoms, 4×4×4 k-mesh): from 11 s (bands at 46 k-points) to 22 s (bands at 119 k-points) on 16 vCPUs (Intel Xeon), summing to 49 s."]}}